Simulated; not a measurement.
{"formula": "C22H34I6N2Pd2", "space_group": "P-1", "property": "Bader charges", "method": {"name": "r²SCAN+rVV10, with Bader's analysis of the density", "program": "our DFT code", "known_error": "In our tests on over 100 crystals, our DFT code's and VASP's mean charges of an element differed by 0.01 e in the median, and by about 0.3 e at most, in perchlorates, where our DFT code's match a calculation with all the electrons."}, "notes": ["Sites are numbered by element in the order of the structure's list, and are given only where an element's atoms differ by 0.05 e or more.", "A Bader charge is not an oxidation state: in a salt it's usually smaller, and in an alloy it also counts how the atoms share the space.", "Our own script averages the atoms' charges, and gives any maximum of the density on a bond between two like atoms of a non-metal or metalloid to those atoms.", "The values leave out spin–orbit coupling."], "caution": "The crystal's structure or ground state is in some doubt; see the notes after the results.", "values": {"mean_charges_e": {"N": -1.33, "H": 0.04, "Pd": 0.15, "C": 0.12, "I": -0.29}, "charges_of_unlike_sites_e": {"H1": 0.07, "H2": -0.02, "H3": -0.02, "H4": -0.01, "H5": 0.0, "H6": -0.02, "H7": 0.14, "H8": -0.01, "H9": 0.0, "H10": 0.0, "H11": 0.07, "H12": 0.1, "H13": 0.01, "H14": 0.03, "H15": 0.14, "H16": 0.13, "H17": 0.11, "C1": 0.02, "C2": 0.02, "C3": 0.02, "C4": 0.02, "C5": 0.27, "C6": 0.01, "C7": 0.46, "C8": 0.03, "C9": 0.46, "C10": -0.02, "C11": 0.03, "I1": -0.38, "I2": -0.15, "I3": -0.33}, "mean_basin_volumes_Å3": {"N": 10.8, "H": 6.6, "Pd": 21.4, "C": 9.4, "I": 45.2}}, "structure": {"cell": {"a": 8.571, "b": 8.496, "c": 11.203, "alpha": 91.48, "beta": 109.32, "gamma": 87.47}, "sites": [["N", "2i", 0.1657, 0.3713, 0.218], ["H", "2i", -0.035, 0.2608, 0.0926], ["H", "2i", 0.0122, 0.3097, 0.717], ["H", "2i", 0.0615, 0.8276, 0.5093], ["H", "2i", 0.0782, 0.8279, 0.1259], ["H", "2i", 0.0802, 0.4195, 0.9543], ["H", "2i", 0.092, 0.9564, 0.7166], ["H", "2i", 0.0554, 0.2391, 0.3176], ["H", "2i", 0.1128, 0.9617, 0.3337], ["H", "2i", 0.1097, 0.0619, 0.9242], ["H", "2i", 0.1487, 0.1054, 0.5455], ["H", "2i", 0.1531, 0.1464, 0.1413], ["H", "2i", 0.1641, 0.3997, 0.5159], ["H", "2i", 0.2085, 0.2147, 0.7738], ["H", "2i", 0.2647, 0.3025, 1.0049], ["H", "2i", 0.2879, 0.5081, 0.129], ["H", "2i", 0.3423, 0.6252, 0.516], ["H", "2i", 0.4058, 0.6791, 0.319], ["Pd", "2i", 0.4463, 0.8697, 0.8516], ["C", "2i", 0.0152, 0.0602, 0.6724], ["C", "2i", 0.0229, 0.0755, 0.5394], ["C", "2i", 0.0543, 0.1772, 0.8878], ["C", "2i", 0.0773, 0.2007, 0.7602], ["C", "2i", 0.098, 0.2628, 0.1083], ["C", "2i", 0.1312, 0.3021, 0.9882], ["C", "2i", 0.1317, 0.3388, 0.3239], ["C", "2i", 0.1932, 0.4283, 0.4321], ["C", "2i", 0.2629, 0.4907, 0.2161], ["C", "2i", 0.2926, 0.5528, 0.4318], ["C", "2i", 0.3278, 0.5837, 0.3225], ["I", "2i", 0.3109, 0.5952, 0.7932], ["I", "2i", 0.4188, 0.8577, 0.0771], ["I", "2i", 0.5098, 0.0955, 0.3644]], "relaxed_in": "r²SCAN+rVV10", "starting_structure": "a measured one from the Crystallography Open Database"}, "ground_state": {"method": "r²SCAN+rVV10", "program": "our DFT code", "energy_above_hull_meV_per_atom": 103, "magnetic_order": "none"}, "notes_on_the_results": {"notes": ["The remaining notes are on the crystal's structure and ground state.", "Its volume ends 7% smaller than in the measured structure from which it began. The calculation leaves out thermal and zero-point expansion.", "In our tests on crystals of molecules, so narrow a gap in r²SCAN+rVV10 was typically 25 to 40% narrower than HSE06's."]}, "run_times": {"this_property": ["Our DFT code, r²SCAN+rVV10 single point with Bader charges (66 atoms, 72 k-points): 53 s on 16 vCPUs (Intel Xeon)."]}}